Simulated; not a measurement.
{"formula": "C8H24F6N2Tc", "space_group": "R-3", "property": "band gap and magnetic moments under pressure", "method": {"name": "r²SCAN+rVV10, from cells of slightly less and more volume with the shape and atoms relaxed, at 0 K", "program": "dft", "known_error": "In our tests of r²SCAN on nine mostly stiff crystals without moments, the gap's dE/d ln V was on average 1.0 eV from the measured one and its dE/dP 7 meV per GPa, though a soft crystal's error per GPa can be many times that, and those tests say nothing of a magnet's slopes."}, "notes": ["Its molecules, chains or layers are only weakly bound to one another, so the modulus, and any slope per GPa, is rough.", "The remaining notes are on the crystal's structure and ground state.", "Without a U, the gap in r²SCAN+rVV10 of a compound with moments on an open d shell can be several times too narrow.", "r²SCAN+rVV10 can choose the wrong magnetic order, or give one to a crystal that really has none."], "caution": "Some of these results are doubtful; see the notes after them.", "structure": {"cell": {"a": 7.745, "c": 20.148}, "sites": [["N", "6c", 0, 0, 0.244], ["H", "18f", 0.0553, 0.2949, 0.7618], ["H", "18f", 0.0491, 0.8978, 0.6649], ["H", "18f", 0.026, 0.4643, 0.9047], ["H", "18f", 0.0531, 0.8535, 0.1653], ["Tc", "3a", 0, 0, 0], ["C", "6c", 0, 0, 0.3182], ["C", "18f", 0.0541, 0.8512, 0.2193], ["F", "18f", 0.0575, 0.8301, 0.0557]], "relaxed_in": "r²SCAN+rVV10", "starting_structure": "a measured one from the Crystallography Open Database"}, "values": {"gap_slope_with_pressure_meV_per_GPa": -17.4, "gap_slope_with_log_volume_eV": 0.31, "least_direct_gap_slope_with_log_volume_eV": -0.79, "log_moment_slope_with_log_volume": 0.01, "hydrostatic_bulk_modulus_GPa": 17.6}, "ground_state": {"method": "r²SCAN+rVV10", "program": "dft", "energy_above_hull_meV_per_atom": 89, "band_gap_eV": 2.93, "magnetic_order": "ferromagnetic", "kind_of_order_is_decided_in_this_method": false}, "notes_on_the_results": {"notes": ["With 2% less and more volume (steps of 0.02 in ln V), and the shape and atoms relaxed, in the same magnetic order, the pressure changes by +0.37 and −0.33 GPa, which is a bulk modulus of 17.6 GPa. Each 1% of volume changes a by 0.44% and c by 0.13%.", "The r²SCAN+rVV10 gap changes by −6 meV when squeezed and by +6 meV when stretched, so dE/d ln V is 0.31 eV and dE/dP is −17.4 meV per GPa.", "The least direct gap changes by +16 meV when squeezed and by −16 meV when stretched, so its dE/d ln V is −0.79 eV and its dE/dP is 44.7 meV per GPa.", "The integral of the spin density's size, which is 0.08 μB per atom, changes by −0.01% when squeezed and by +0.01% when stretched, so d ln m/d ln V is 0.01. The net moment doesn't change.", "A slope of under 1 eV in the volume is within the method's error, so even its sign is unsure.", "The remaining notes are on the crystal's structure and ground state.", "Its volume ends 6% smaller than in the measured structure from which it began. The calculation leaves out thermal and zero-point expansion.", "The magnetic order is undecided, since the lowest states are too close to rank with confidence. The spins lie 7.7 Å or more apart and hardly couple, so they would be paramagnetic at all but the lowest temperatures."]}, "run_times": {"this_property": ["r²SCAN+rVV10 relaxation in a fixed cell, 7 runs (41 atoms, 5×5×5 k-mesh, spin-polarised): from 15 s (3 steps) to 41 s (6 steps) on 16 vCPUs, summing to 3.0 min.", "r²SCAN+rVV10 single point with band energies, 3 runs (41 atoms, 5×5×5 k-mesh, bands at 16 k-points, spin-polarised): 18 to 20 s each on 16 vCPUs (Intel Xeon), summing to 57 s.", "Together these used 62 vCPU-minutes."]}}